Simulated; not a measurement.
{"material": "AuCu on 6H-SiC(000-1)", "family": "contacts to silicon carbide", "design": {"semiconductor": "6H-SiC", "face": "(000-1)", "contact": "AuCu"}, "name": "AuCu on 6H-SiC(000-1)", "semiconductor": "6H-SiC", "semiconductor_face": "(000-1)", "contact": "AuCu", "contact_structure": "relaxed from COD 9004223", "contact_space_group": "P4/mmm", "spin": "none, so any magnetic order is left out", "terminating_element": null, "segregated_element": null, "method": "Periodic cells of alternating semiconductor and contact, each with two interfaces and its own orientation of the contact, which takes the strain. The learned potential PET-MAD chose each cell's endings and arrangement. Our DFT code then relaxed all but the semiconductor's middle in r²SCAN (PAW, 480 eV). A barrier joins r²SCAN's Fermi level to the bulk's HSE06 band edges through the electrostatic potential in that middle, with spin–orbit coupling in the valence edge. It is the named face's, and the interface energy is the mean of that face's and the opposite one's. The interface energy is against the bulk semiconductor and the strained contact, whose strain energy is the learned potential's, at the chemical potentials given, which are in the middle of any range that is left free, and against the pure element for any added atoms. That with no reservoir has each cell at the potentials that favour it least, of those that the two crystals allow. A relaxation has settled once its forces are under 0.12 eV/Å and the next step promises under 0.03 eV, or once they are under 0.35 eV/Å and two steps have gained under 0.03 eV.", "check_against_measurements": {"summary": "This method failed its comparison with measurements on such contacts. Against 8 published barriers of cleanly laid or reacted contacts on bare 6H-SiC, it was 0.39 eV off (root mean square), and 0.18 eV too high on average. Seven more, on oxygen-covered 3C-SiC, were 0.71 eV too low. Over all 15, the difference between two contacts was 0.51 eV off, which is worse than the 0.41 eV of predicting none, and had the right sign in only 12 of 23 pairs that differ by 0.2 eV or more. Most compounds, and interface energies, are unchecked. The calculated gaps are 0.11 to 0.14 eV under the measured ones in Hara's thesis (Kyoto University). So these values are this method's, and aren't known to be a real contact's.", "properties": {}}, "notes": ["on this polar face the barrier is rough, as the potential's slope in the semiconductor's middle is followed in a straight line to the face", "every interface is clean and at 0 K; the search lets the outer 3 to 4 Å of each crystal mix, which for a reactive metal can take up most or all of the contact, as that may be only 11 Å thick", "the search is short and can miss the lowest arrangement, and the barriers have no image lowering or band bending", "the k-mesh is shifted to leave out the zone's centre, so states at a band's very edge aren't sampled; a negative barrier means that the Fermi level lies in the band, and its size is rough", "VASP supplied the band edges' small steps from the k-mesh to the true extrema, and the spin–orbit shift", "the search could add or remove outer atoms, so the element that meets the contact needn't be the one that usually ends this face"], "electron_barrier_eV": 0.94, "hole_barrier_eV": 1.97, "hse06_band_gap_eV": 2.91, "interface_energy_J_per_m2": 1.66, "interface_energy_with_no_reservoir_J_per_m2": 2.05, "values_are": "means over the cells", "cells_without_a_result": 0, "barrier_standard_error_eV": 0.16, "barrier_standard_error_is": "from the 0.27 eV by which such a contact's cells usually scatter", "chemical_potentials_against_the_elements_eV": {"Si": -0.36, "C": -0.36, "Au": -0.06, "Cu": -0.06}, "cells": [{"contact_face": "(110)", "contact_strains_percent": [1.1, -0.3], "area_angstrom2": 57.4, "formula": "C56Au28Cu26Si63", "electron_barrier_eV": 0.73, "hole_barrier_eV": 2.18, "interface_energy_J_per_m2": 1.65, "rough_electron_barrier_at_the_opposite_face_eV": 1.48, "k_mesh": [4, 4, 1], "largest_force_eV_per_angstrom": 0.089, "relaxation_settled": true, "thickest_mixed_layer_angstrom": 0.0, "contact_atoms": 54, "contact_atoms_over_3.6_angstrom_from_the_semiconductors": 38, "structure_from_the_learned_potential": {"lattice_angstrom": [[6.153, 5.329, 0.0], [-7.692, 2.664, 0.0], [-4.269, 0.062, 36.384]], "species": ["Cu", "Cu", "Au", "Au", "Au", "Cu", "Au", "Cu", "Au", "Cu", "Cu", "Au", "Au", "Cu", "Au", "Au", "Si", "Si", "Si", "Si", "Si", "Si", "Si", "C", "C", "C", "C", "C", "C", "C", "Si", "Si", "Si", "Si", "Si", "Si", "Si", "C", "C", "C", "C", "C", "C", "C", "Si", "Si", "Si", "Si", "Si", "Si", "Si", "C", "C", "C", "C", "C", "C", "C", "Si", "Si", "Si", "Si", "Si", "Si", "Si", "C", "C", "C", "C", "C", "C", "C", "Si", "Si", "Si", "Si", "Si", "Si", "Si", "C", "C", "C", "C", "C", "C", "C", "Si", "Si", "Si", "Si", "Si", "Si", "Si", "C", "C", "C", "C", "C", "C", "C", "Si", "Si", "Si", "Si", "Si", "Si", "Si", "C", "C", "C", "C", "C", "C", "C", "Si", "Si", "Si", "Si", "Si", "Si", "Si", "C", "C", "C", "C", "C", "C", "C", "Si", "Si", "Si", "Si", "Si", "Si", "Si", "Au", "Au", "Cu", "Cu", "Cu", "Au", "Au", "Au", "Au", "Cu", "Cu", "Cu", "Cu", "Au", "Au", "Au", "Au", "Au", "Cu", "Cu", "Cu", "Cu", "Au", "Au", "Au", "Au", "Cu", "Cu", "Cu", "Cu", "Au", "Au", "Au", "Au", "Cu", "Cu", "Cu", "Cu"], "cartesian_positions_angstrom": [[2.521, 3.159, -14.991], [0.226, 5.817, -14.89], [-2.513, 5.862, -14.947], [-0.148, 3.134, -14.939], [-5.555, 3.168, -14.922], [-2.866, 3.153, -14.854], [2.93, 5.802, -14.88], [-0.549, 0.498, -14.836], [1.514, 4.416, -12.826], [0.846, 1.832, -12.793], [-4.35, 1.846, -12.792], [-4.235, 4.567, -12.804], [-0.815, 7.208, -12.765], [4.199, 4.455, -12.781], [-1.379, 4.494, -12.743], [-1.757, 1.747, -12.677], [-3.058, 1.792, -10.437], [-0.01, 1.786, -10.441], [-0.025, 7.12, -10.414], [4.607, 4.445, -10.411], [1.537, 4.431, -10.403], [-4.596, 4.45, -10.394], [-1.53, 4.449, -10.35], [1.535, 6.228, -9.811], [-6.151, 3.565, -9.786], [0.002, 3.549, -9.757], [-3.069, 3.551, -9.756], [3.075, 3.557, -9.755], [-1.535, 0.886, -9.756], [-1.548, 6.225, -9.745], [1.54, 6.222, -7.89], [-6.156, 3.557, -7.88], [0.003, 3.548, -7.866], [-1.536, 0.89, -7.868], [3.079, 3.555, -7.866], [-3.076, 3.551, -7.864], [-1.539, 6.222, -7.86], [-4.618, 2.665, -7.258], [0.005, 5.33, -7.257], [3.074, 5.334, -7.255], [1.541, 2.664, -7.248], [-1.536, 7.998, -7.247], [-3.077, 5.329, -7.245], [-1.537, 2.665, -7.245], [-4.616, 2.664, -5.355], [-3.076, 5.33, -5.349], [-1.537, 2.665, -5.35], [0.004, 5.331, -5.355], [0.002, 0.002, -5.35], [1.54, 2.664, -5.351], [3.076, 5.332, -5.354], [-6.152, 3.553, -4.72], [3.077, 3.554, -4.721], [-3.077, 3.552, -4.721], [-1.536, 6.217, -4.722], [-1.538, 0.888, -4.721], [0.001, 3.554, -4.721], [1.539, 6.219, -4.721], [-6.153, 3.553, -2.831], [3.077, 3.553, -2.831], [-3.077, 3.553, -2.831], [-1.538, 6.217, -2.831], [-1.538, 0.888, -2.831], [0.0, 3.553, -2.831], [1.538, 6.217, -2.831], [0.0, 1.776, -2.204], [1.538, 4.441, -2.204], [-4.615, 4.441, -2.204], [4.615, 4.441, -2.204], [-3.077, 1.776, -2.204], [-1.538, 4.441, -2.204], [0.0, 7.105, -2.204], [0.0, 1.776, -0.317], [1.538, 4.441, -0.317], [-4.615, 4.441, -0.317], [4.615, 4.441, -0.317], [-3.077, 1.776, -0.317], [-1.538, 4.441, -0.317], [0.0, 7.105, -0.317], [-4.615, 2.664, 0.307], [-3.077, 5.329, 0.307], [-1.538, 2.664, 0.307], [0.0, 5.329, 0.307], [0.0, 0.0, 0.307], [1.538, 2.664, 0.307], [3.077, 5.329, 0.307], [-4.615, 2.664, 2.2], [-3.077, 5.329, 2.2], [-1.538, 2.664, 2.2], [0.0, 5.329, 2.2], [0.0, 0.0, 2.2], [1.538, 2.664, 2.2], [3.077, 5.329, 2.2], [0.0, 1.776, 2.831], [1.538, 4.441, 2.831], [-4.615, 4.441, 2.831], [4.615, 4.441, 2.831], [-3.077, 1.776, 2.831], [-1.538, 4.441, 2.831], [0.0, 7.105, 2.831], [-0.0, 1.775, 4.707], [1.541, 4.441, 4.73], [-4.62, 4.446, 4.708], [4.613, 4.433, 4.714], [-3.081, 1.771, 4.711], [-1.537, 4.441, 4.71], [0.007, 7.1, 4.717], [-6.153, 3.55, 5.333], [3.077, 3.549, 5.378], [-3.083, 3.552, 5.318], [-1.533, 6.217, 5.346], [-1.537, 0.883, 5.327], [-0.004, 3.549, 5.356], [1.543, 6.216, 5.39], [-3.09, 3.56, 7.18], [-1.533, 0.88, 7.196], [-6.158, 3.55, 7.204], [-1.532, 6.218, 7.228], [-0.015, 3.543, 7.242], [3.082, 3.544, 7.282], [1.552, 6.217, 7.3], [-1.574, 2.648, 7.818], [-7.684, 2.668, 7.844], [-3.054, 5.316, 7.856], [1.516, 2.651, 7.868], [0.001, 5.32, 7.883], [-4.62, 2.692, 7.877], [3.112, 5.325, 7.893], [-1.989, 2.712, 9.667], [-2.697, 5.051, 9.712], [-0.282, 5.164, 9.744], [1.455, 2.332, 9.733], [3.482, 5.489, 9.749], [-0.072, 0.226, 9.74], [-4.63, 3.048, 9.759], [1.7, 4.425, 11.047], [0.024, 7.063, 11.229], [-4.42, 4.898, 11.238], [4.824, 4.18, 11.25], [-3.43, 1.75, 11.332], [-0.45, 2.229, 11.41], [4.027, 5.855, 13.24], [-4.51, 3.252, 13.253], [-1.416, 5.81, 13.278], [0.519, 0.498, 13.317], [1.312, 5.887, 13.33], [-1.838, 3.174, 13.377], [3.636, 3.261, 13.417], [0.99, 3.19, 13.472], [-0.591, 1.85, 15.39], [2.466, 4.59, 15.398], [-2.906, 4.526, 15.363], [0.174, 7.204, 15.36], [-3.292, 1.885, 15.309], [-0.243, 4.558, 15.363], [2.122, 1.855, 15.411], [5.159, 4.537, 15.33], [4.021, 5.877, 17.396], [0.943, 3.222, 17.41], [-4.424, 3.202, 17.408], [-1.378, 5.898, 17.395], [1.311, 5.89, 17.423], [-1.742, 3.217, 17.407], [0.577, 0.543, 17.404], [3.628, 3.214, 17.393], [2.487, 4.555, 19.445], [-0.574, 1.859, 19.426], [0.169, 7.214, 19.462], [-2.908, 4.576, 19.427], [-0.222, 4.561, 19.418], [-3.277, 1.884, 19.428], [5.18, 4.546, 19.464], [2.103, 1.885, 19.446]]}, "structure_relaxed_in_r2scan": {"lattice_angstrom": [[6.153, 5.329, 0.0], [-7.692, 2.664, 0.0], [-4.262, 0.066, 36.305]], "species": ["Cu", "Cu", "Au", "Au", "Au", "Cu", "Au", "Cu", "Au", "Cu", "Cu", "Au", "Au", "Cu", "Au", "Au", "Si", "Si", "Si", "Si", "Si", "Si", "Si", "C", "C", "C", "C", "C", "C", "C", "Si", "Si", "Si", "Si", "Si", "Si", "Si", "C", "C", "C", "C", "C", "C", "C", "Si", "Si", "Si", "Si", "Si", "Si", "Si", "C", "C", "C", "C", "C", "C", "C", "Si", "Si", "Si", "Si", "Si", "Si", "Si", "C", "C", "C", "C", "C", "C", "C", "Si", "Si", "Si", "Si", "Si", "Si", "Si", "C", "C", "C", "C", "C", "C", "C", "Si", "Si", "Si", "Si", "Si", "Si", "Si", "C", "C", "C", "C", "C", "C", "C", "Si", "Si", "Si", "Si", "Si", "Si", "Si", "C", "C", "C", "C", "C", "C", "C", "Si", "Si", "Si", "Si", "Si", "Si", "Si", "C", "C", "C", "C", "C", "C", "C", "Si", "Si", "Si", "Si", "Si", "Si", "Si", "Au", "Au", "Cu", "Cu", "Cu", "Au", "Au", "Au", "Au", "Cu", "Cu", "Cu", "Cu", "Au", "Au", "Au", "Au", "Au", "Cu", "Cu", "Cu", "Cu", "Au", "Au", "Au", "Au", "Cu", "Cu", "Cu", "Cu", "Au", "Au", "Au", "Au", "Cu", "Cu", "Cu", "Cu"], "cartesian_positions_angstrom": [[2.515, 3.151, -14.961], [0.217, 5.796, -14.854], [-2.522, 5.86, -14.903], [-0.146, 3.12, -14.9], [-5.547, 3.152, -14.865], [-2.862, 3.15, -14.81], [2.928, 5.797, -14.843], [-0.545, 0.49, -14.788], [1.497, 4.411, -12.8], [0.825, 1.818, -12.746], [-4.347, 1.81, -12.761], [-4.237, 4.557, -12.771], [-0.795, 7.186, -12.733], [4.198, 4.44, -12.75], [-1.379, 4.484, -12.735], [-1.774, 1.738, -12.65], [-3.048, 1.795, -10.442], [-0.013, 1.79, -10.45], [-0.019, 7.122, -10.423], [4.608, 4.446, -10.416], [1.537, 4.433, -10.41], [-4.602, 4.454, -10.404], [-1.531, 4.45, -10.367], [1.539, 6.226, -9.812], [-6.149, 3.562, -9.785], [-0.0, 3.552, -9.754], [-3.072, 3.554, -9.756], [3.069, 3.556, -9.75], [-1.532, 0.883, -9.747], [-1.546, 6.222, -9.749], [1.539, 6.223, -7.897], [-6.154, 3.559, -7.887], [0.001, 3.55, -7.875], [-1.536, 0.888, -7.871], [3.075, 3.556, -7.872], [-3.076, 3.552, -7.874], [-1.542, 6.221, -7.869], [-4.617, 2.666, -7.252], [0.003, 5.332, -7.252], [3.073, 5.334, -7.247], [1.539, 2.664, -7.24], [-1.534, 7.997, -7.242], [-3.078, 5.33, -7.24], [-1.538, 2.666, -7.239], [-4.616, 2.665, -5.358], [-3.077, 5.33, -5.353], [-1.537, 2.667, -5.353], [0.003, 5.331, -5.358], [0.002, 0.002, -5.354], [1.539, 2.665, -5.354], [3.074, 5.332, -5.356], [-6.152, 3.554, -4.715], [3.077, 3.555, -4.716], [-3.077, 3.553, -4.716], [-1.537, 6.218, -4.717], [-1.538, 0.889, -4.716], [0.001, 3.555, -4.716], [1.538, 6.22, -4.716], [-6.153, 3.553, -2.831], [3.077, 3.553, -2.831], [-3.077, 3.553, -2.831], [-1.538, 6.217, -2.831], [-1.538, 0.888, -2.831], [0.0, 3.553, -2.831], [1.538, 6.217, -2.831], [0.0, 1.776, -2.204], [1.538, 4.441, -2.204], [-4.615, 4.441, -2.204], [4.615, 4.441, -2.204], [-3.077, 1.776, -2.204], [-1.538, 4.441, -2.204], [0.0, 7.105, -2.204], [0.0, 1.776, -0.317], [1.538, 4.441, -0.317], [-4.615, 4.441, -0.317], [4.615, 4.441, -0.317], [-3.077, 1.776, -0.317], [-1.538, 4.441, -0.317], [0.0, 7.105, -0.317], [-4.615, 2.664, 0.307], [-3.077, 5.329, 0.307], [-1.538, 2.664, 0.307], [0.0, 5.329, 0.307], [0.0, 0.0, 0.307], [1.538, 2.664, 0.307], [3.077, 5.329, 0.307], [-4.615, 2.664, 2.2], [-3.077, 5.329, 2.2], [-1.538, 2.664, 2.2], [0.0, 5.329, 2.2], [0.0, 0.0, 2.2], [1.538, 2.664, 2.2], [3.077, 5.329, 2.2], [0.0, 1.776, 2.831], [1.538, 4.441, 2.831], [-4.615, 4.441, 2.831], [4.615, 4.441, 2.831], [-3.077, 1.776, 2.831], [-1.538, 4.441, 2.831], [0.0, 7.105, 2.831], [-0.002, 1.781, 4.711], [1.538, 4.445, 4.737], [-4.621, 4.449, 4.711], [4.612, 4.438, 4.717], [-3.082, 1.774, 4.713], [-1.539, 4.445, 4.713], [0.005, 7.105, 4.721], [-6.156, 3.556, 5.333], [3.076, 3.552, 5.375], [-3.085, 3.556, 5.314], [-1.536, 6.222, 5.343], [-1.538, 0.888, 5.322], [-0.008, 3.554, 5.36], [1.542, 6.223, 5.385], [-3.091, 3.564, 7.177], [-1.54, 0.887, 7.192], [-6.166, 3.56, 7.208], [-1.538, 6.229, 7.228], [-0.024, 3.556, 7.252], [3.081, 3.546, 7.286], [1.55, 6.226, 7.303], [-1.586, 2.65, 7.823], [-7.695, 2.683, 7.85], [-3.053, 5.317, 7.853], [1.509, 2.661, 7.87], [-0.005, 5.34, 7.884], [-4.625, 2.706, 7.872], [3.113, 5.327, 7.886], [-2.009, 2.676, 9.675], [-2.681, 5.038, 9.709], [-0.285, 5.227, 9.747], [1.48, 2.359, 9.729], [3.481, 5.451, 9.746], [-0.09, 0.196, 9.748], [-4.612, 3.042, 9.752], [1.681, 4.44, 11.035], [0.022, 7.097, 11.248], [-4.431, 4.899, 11.226], [4.814, 4.149, 11.264], [-3.444, 1.714, 11.328], [-0.433, 2.192, 11.37], [4.022, 5.836, 13.234], [-4.499, 3.243, 13.249], [-1.398, 5.825, 13.314], [0.514, 0.501, 13.335], [1.303, 5.879, 13.346], [-1.809, 3.16, 13.364], [3.653, 3.236, 13.43], [1.002, 3.167, 13.462], [-0.589, 1.838, 15.386], [2.467, 4.596, 15.381], [-2.883, 4.505, 15.354], [0.182, 7.209, 15.367], [-3.275, 1.882, 15.307], [-0.227, 4.543, 15.36], [2.134, 1.851, 15.414], [5.154, 4.528, 15.332], [4.031, 5.869, 17.396], [0.956, 3.219, 17.398], [-4.413, 3.193, 17.406], [-1.378, 5.9, 17.383], [1.316, 5.878, 17.423], [-1.73, 3.212, 17.404], [0.589, 0.546, 17.405], [3.632, 3.21, 17.369], [2.497, 4.552, 19.431], [-0.562, 1.854, 19.411], [0.18, 7.207, 19.439], [-2.906, 4.574, 19.4], [-0.219, 4.556, 19.389], [-3.266, 1.873, 19.409], [5.19, 4.545, 19.44], [2.107, 1.882, 19.425]]}}, {"contact_face": "(110)", "contact_strains_percent": [5.4, -4.3], "area_angstrom2": 57.4, "formula": "C56Au28Cu25Si64", "electron_barrier_eV": 0.86, "hole_barrier_eV": 2.05, "interface_energy_J_per_m2": 1.61, "rough_electron_barrier_at_the_opposite_face_eV": 1.32, "k_mesh": [6, 4, 1], "largest_force_eV_per_angstrom": 0.066, "relaxation_settled": true, "thickest_mixed_layer_angstrom": 0.1, "contact_atoms": 53, "contact_atoms_over_3.6_angstrom_from_the_semiconductors": 36, "structure_from_the_learned_potential": {"lattice_angstrom": [[4.615, 2.664, 0.0], [-7.692, 7.993, 0.0], [-5.49, 2.708, 36.557]], "species": ["Cu", "Au", "Au", "Cu", "Au", "Cu", "Cu", "Au", "Cu", "Au", "Cu", "Au", "Au", "Si", "Au", "Au", "Si", "Si", "Si", "Si", "Si", "Si", "Si", "C", "C", "C", "C", "C", "C", "C", "Si", "Si", "Si", "Si", "Si", "Si", "Si", "C", "C", "C", "C", "C", "C", "C", "Si", "Si", "Si", "Si", "Si", "Si", "Si", "C", "C", "C", "C", "C", "C", "C", "Si", "Si", "Si", "Si", "Si", "Si", "Si", "C", "C", "C", "C", "C", "C", "C", "Si", "Si", "Si", "Si", "Si", "Si", "Si", "C", "C", "C", "C", "C", "C", "C", "Si", "Si", "Si", "Si", "Si", "Si", "Si", "C", "C", "C", "C", "C", "C", "C", "Si", "Si", "Si", "Si", "Si", "Si", "Si", "C", "C", "C", "C", "C", "C", "C", "Si", "Si", "Si", "Si", "Si", "Si", "Si", "C", "C", "C", "C", "C", "C", "C", "Si", "Si", "Si", "Si", "Si", "Si", "Si", "Cu", "Cu", "Au", "Au", "Au", "Cu", "Au", "Au", "Au", "Au", "Cu", "Cu", "Cu", "Cu", "Au", "Au", "Au", "Au", "Cu", "Cu", "Cu", "Cu", "Au", "Au", "Au", "Au", "Cu", "Cu", "Cu", "Cu", "Au", "Au", "Au", "Au", "Cu", "Cu", "Cu", "Cu"], "cartesian_positions_angstrom": [[-0.794, 2.534, -15.083], [-1.258, 5.416, -15.104], [-7.727, 7.857, -15.051], [-5.283, 8.911, -14.901], [-4.149, 6.454, -14.966], [-3.322, 3.721, -14.907], [-1.993, 8.0, -14.938], [1.596, 3.711, -14.842], [-3.635, 8.199, -12.835], [-0.122, 7.181, -12.817], [-2.571, 6.129, -12.753], [-6.04, 7.037, -12.83], [-1.346, 3.872, -12.782], [1.095, 4.991, -12.764], [0.212, 1.518, -12.767], [2.78, 2.393, -12.699], [-3.084, 7.088, -10.496], [1.515, 4.469, -10.399], [-1.535, 4.407, -10.397], [3.064, 1.792, -10.384], [-6.143, 7.1, -10.398], [-0.004, 7.109, -10.379], [0.018, 1.773, -10.372], [-3.082, 8.878, -9.8], [-1.543, 6.202, -9.789], [3.065, 3.581, -9.764], [-4.608, 6.221, -9.767], [0.012, 3.546, -9.748], [-6.146, 8.874, -9.747], [-3.084, 3.562, -9.743], [-3.078, 8.876, -7.89], [-1.543, 6.217, -7.884], [-4.609, 6.221, -7.876], [3.072, 3.561, -7.862], [0.003, 3.554, -7.858], [-3.078, 3.558, -7.857], [-6.151, 8.88, -7.859], [-1.538, 7.995, -7.264], [-3.08, 10.655, -7.257], [-0.004, 5.332, -7.248], [-4.612, 7.993, -7.25], [-3.076, 5.334, -7.248], [1.541, 2.665, -7.242], [-1.539, 2.67, -7.241], [-4.612, 7.993, -5.353], [-3.076, 5.331, -5.351], [-1.538, 7.994, -5.359], [-1.537, 2.666, -5.346], [-0.001, 5.332, -5.35], [-0.0, -0.002, -5.354], [1.539, 2.664, -5.346], [1.539, 0.886, -4.722], [-4.616, 6.217, -4.722], [-3.075, 8.881, -4.722], [-3.077, 3.554, -4.72], [-1.539, 6.218, -4.721], [3.077, 3.552, -4.72], [0.001, 3.555, -4.719], [1.538, 0.888, -2.831], [-4.615, 6.217, -2.831], [-3.077, 8.882, -2.831], [-3.077, 3.553, -2.831], [-1.538, 6.217, -2.831], [3.077, 3.553, -2.831], [0.0, 3.553, -2.831], [0.0, 1.776, -2.204], [-6.153, 7.105, -2.204], [-4.615, 9.77, -2.204], [0.0, 7.105, -2.204], [-3.077, 7.105, -2.204], [1.538, 4.441, -2.204], [-1.538, 4.441, -2.204], [0.0, 1.776, -0.317], [-6.153, 7.105, -0.317], [-4.615, 9.77, -0.317], [0.0, 7.105, -0.317], [-3.077, 7.105, -0.317], [1.538, 4.441, -0.317], [-1.538, 4.441, -0.317], [-4.615, 7.993, 0.307], [-3.077, 5.329, 0.307], [-1.538, 7.993, 0.307], [-1.538, 2.664, 0.307], [0.0, 5.329, 0.307], [0.0, 0.0, 0.307], [1.538, 2.664, 0.307], [-4.615, 7.993, 2.2], [-3.077, 5.329, 2.2], [-1.538, 7.993, 2.2], [-1.538, 2.664, 2.2], [0.0, 5.329, 2.2], [0.0, 0.0, 2.2], [1.538, 2.664, 2.2], [0.0, 1.776, 2.831], [-6.153, 7.105, 2.831], [-4.615, 9.77, 2.831], [0.0, 7.105, 2.831], [-3.077, 7.105, 2.831], [1.538, 4.441, 2.831], [-1.538, 4.441, 2.831], [0.001, 1.778, 4.704], [-6.148, 7.099, 4.717], [-4.611, 9.761, 4.703], [0.004, 7.11, 4.725], [-3.081, 7.102, 4.718], [1.53, 4.44, 4.713], [-1.543, 4.437, 4.715], [1.54, 0.883, 5.33], [-4.614, 6.222, 5.392], [-3.072, 8.875, 5.352], [-3.077, 3.547, 5.372], [-1.537, 6.218, 5.334], [3.078, 3.548, 5.306], [-0.013, 3.553, 5.359], [3.071, 3.532, 7.162], [-1.53, 6.218, 7.201], [1.533, 0.892, 7.202], [-3.063, 8.878, 7.237], [-0.02, 3.545, 7.25], [-3.072, 3.537, 7.27], [-4.606, 6.232, 7.306], [1.522, 2.669, 7.786], [-7.684, 7.989, 7.821], [-3.05, 5.321, 7.877], [-0.011, 5.33, 7.878], [-1.529, 7.986, 7.895], [-1.544, 2.609, 7.881], [-4.612, 8.038, 7.905], [1.789, 2.66, 9.645], [4.32, 2.702, 9.684], [-2.732, 5.562, 9.721], [-1.578, 2.105, 9.718], [-4.777, 8.543, 9.752], [-0.258, 5.475, 9.754], [-1.634, 7.618, 9.76], [0.329, 1.739, 11.185], [1.193, 4.385, 11.206], [-1.46, 3.876, 11.288], [-4.304, 4.763, 11.29], [-2.881, 8.941, 11.354], [-5.167, 7.394, 11.632], [2.762, 4.18, 13.267], [-6.937, 8.275, 13.35], [-0.601, 5.603, 13.315], [-3.352, 6.728, 13.328], [0.334, 3.077, 13.294], [-1.212, 8.293, 13.34], [-4.536, 9.413, 13.372], [-2.83, 4.077, 13.495], [-1.209, 3.45, 15.478], [1.643, 2.178, 15.378], [-4.428, 4.806, 15.419], [-2.802, 8.78, 15.373], [1.053, 4.857, 15.296], [-0.639, 0.769, 15.523], [-2.041, 6.05, 15.511], [-5.141, 7.522, 15.197], [2.366, 4.133, 17.488], [-6.576, 8.04, 17.398], [-0.474, 5.348, 17.537], [-3.745, 6.804, 17.373], [0.187, 2.634, 17.573], [-4.393, 9.542, 17.332], [-2.878, 4.183, 17.454], [-1.338, 7.974, 17.484], [1.883, 1.978, 19.539], [-2.95, 8.771, 19.386], [-1.472, 3.326, 19.533], [-4.458, 4.602, 19.578], [-0.514, 0.787, 19.374], [-5.15, 7.257, 19.542], [0.902, 4.546, 19.69], [-2.283, 6.106, 19.453]]}, "structure_relaxed_in_r2scan": {"lattice_angstrom": [[4.615, 2.664, 0.0], [-7.692, 7.993, 0.0], [-5.54, 2.649, 36.5]], "species": ["Cu", "Au", "Au", "Cu", "Au", "Cu", "Cu", "Au", "Cu", "Au", "Cu", "Au", "Au", "Si", "Au", "Au", "Si", "Si", "Si", "Si", "Si", "Si", "Si", "C", "C", "C", "C", "C", "C", "C", "Si", "Si", "Si", "Si", "Si", "Si", "Si", "C", "C", "C", "C", "C", "C", "C", "Si", "Si", "Si", "Si", "Si", "Si", "Si", "C", "C", "C", "C", "C", "C", "C", "Si", "Si", "Si", "Si", "Si", "Si", "Si", "C", "C", "C", "C", "C", "C", "C", "Si", "Si", "Si", "Si", "Si", "Si", "Si", "C", "C", "C", "C", "C", "C", "C", "Si", "Si", "Si", "Si", "Si", "Si", "Si", "C", "C", "C", "C", "C", "C", "C", "Si", "Si", "Si", "Si", "Si", "Si", "Si", "C", "C", "C", "C", "C", "C", "C", "Si", "Si", "Si", "Si", "Si", "Si", "Si", "C", "C", "C", "C", "C", "C", "C", "Si", "Si", "Si", "Si", "Si", "Si", "Si", "Cu", "Cu", "Au", "Au", "Au", "Cu", "Au", "Au", "Au", "Au", "Cu", "Cu", "Cu", "Cu", "Au", "Au", "Au", "Au", "Cu", "Cu", "Cu", "Cu", "Au", "Au", "Au", "Au", "Cu", "Cu", "Cu", "Cu", "Au", "Au", "Au", "Au", "Cu", "Cu", "Cu", "Cu"], "cartesian_positions_angstrom": [[-0.779, 2.539, -15.083], [-1.274, 5.423, -15.066], [-7.733, 7.884, -15.041], [-5.244, 8.817, -14.854], [-4.062, 6.414, -14.911], [-3.293, 3.668, -14.825], [-1.947, 8.033, -14.918], [1.628, 3.674, -14.747], [-3.52, 8.077, -12.751], [-0.207, 7.119, -12.788], [-2.617, 5.967, -12.648], [-6.001, 7.046, -12.813], [-1.335, 3.802, -12.752], [1.067, 4.962, -12.711], [0.291, 1.559, -12.774], [2.957, 2.27, -12.717], [-3.092, 7.082, -10.481], [1.501, 4.48, -10.382], [-1.55, 4.423, -10.39], [3.067, 1.788, -10.387], [-6.148, 7.104, -10.408], [-0.015, 7.115, -10.37], [0.005, 1.791, -10.393], [-3.08, 8.88, -9.796], [-1.545, 6.211, -9.771], [3.059, 3.585, -9.78], [-4.621, 6.223, -9.758], [-0.002, 3.556, -9.739], [-6.155, 8.881, -9.759], [-3.093, 3.575, -9.732], [-3.08, 8.88, -7.891], [-1.545, 6.219, -7.876], [-4.616, 6.224, -7.874], [3.066, 3.567, -7.874], [-0.002, 3.557, -7.858], [-3.085, 3.566, -7.855], [-6.156, 8.883, -7.87], [-1.543, 7.998, -7.252], [-3.085, 10.661, -7.258], [-0.006, 5.334, -7.236], [-4.617, 7.998, -7.247], [-3.081, 5.339, -7.236], [1.537, 2.667, -7.242], [-1.544, 2.673, -7.237], [-4.616, 7.996, -5.353], [-3.079, 5.334, -5.347], [-1.541, 7.997, -5.355], [-1.542, 2.667, -5.347], [-0.005, 5.332, -5.347], [-0.003, 0.001, -5.357], [1.538, 2.666, -5.349], [1.536, 0.889, -4.721], [-4.618, 6.22, -4.718], [-3.078, 8.884, -4.72], [-3.08, 3.555, -4.716], [-1.541, 6.222, -4.715], [3.076, 3.554, -4.718], [-0.002, 3.554, -4.716], [1.538, 0.888, -2.831], [-4.615, 6.217, -2.831], [-3.077, 8.882, -2.831], [-3.077, 3.553, -2.831], [-1.538, 6.217, -2.831], [3.077, 3.553, -2.831], [0.0, 3.553, -2.831], [0.0, 1.776, -2.204], [-6.153, 7.105, -2.204], [-4.615, 9.77, -2.204], [0.0, 7.105, -2.204], [-3.077, 7.105, -2.204], [1.538, 4.441, -2.204], [-1.538, 4.441, -2.204], [0.0, 1.776, -0.317], [-6.153, 7.105, -0.317], [-4.615, 9.77, -0.317], [0.0, 7.105, -0.317], [-3.077, 7.105, -0.317], [1.538, 4.441, -0.317], [-1.538, 4.441, -0.317], [-4.615, 7.993, 0.307], [-3.077, 5.329, 0.307], [-1.538, 7.993, 0.307], [-1.538, 2.664, 0.307], [0.0, 5.329, 0.307], [0.0, 0.0, 0.307], [1.538, 2.664, 0.307], [-4.615, 7.993, 2.2], [-3.077, 5.329, 2.2], [-1.538, 7.993, 2.2], [-1.538, 2.664, 2.2], [0.0, 5.329, 2.2], [0.0, 0.0, 2.2], [1.538, 2.664, 2.2], [0.0, 1.776, 2.831], [-6.153, 7.105, 2.831], [-4.615, 9.77, 2.831], [0.0, 7.105, 2.831], [-3.077, 7.105, 2.831], [1.538, 4.441, 2.831], [-1.538, 4.441, 2.831], [0.004, 1.782, 4.709], [-6.147, 7.102, 4.722], [-4.609, 9.764, 4.707], [0.007, 7.115, 4.729], [-3.08, 7.107, 4.72], [1.529, 4.444, 4.717], [-1.541, 4.439, 4.718], [1.544, 0.886, 5.332], [-4.611, 6.228, 5.389], [-3.07, 8.878, 5.353], [-3.076, 3.551, 5.369], [-1.536, 6.222, 5.328], [3.078, 3.552, 5.303], [-0.012, 3.555, 5.361], [3.073, 3.541, 7.158], [-1.527, 6.224, 7.195], [1.539, 0.898, 7.208], [-3.06, 8.885, 7.244], [-0.017, 3.549, 7.261], [-3.072, 3.544, 7.272], [-4.599, 6.237, 7.31], [1.53, 2.673, 7.786], [-7.682, 8.0, 7.813], [-3.042, 5.329, 7.869], [-0.013, 5.338, 7.876], [-1.523, 7.991, 7.89], [-1.545, 2.613, 7.879], [-4.609, 8.042, 7.917], [1.821, 2.641, 9.643], [4.321, 2.749, 9.669], [-2.73, 5.577, 9.715], [-1.612, 2.116, 9.716], [-4.765, 8.549, 9.767], [-0.237, 5.471, 9.762], [-1.643, 7.633, 9.75], [0.285, 1.794, 11.154], [1.191, 4.339, 11.181], [-1.486, 3.902, 11.282], [-4.336, 4.809, 11.282], [-2.839, 9.019, 11.322], [-5.106, 7.442, 11.683], [2.749, 4.209, 13.27], [-6.952, 8.326, 13.334], [-0.606, 5.639, 13.316], [-3.314, 6.736, 13.374], [0.321, 3.116, 13.269], [-1.219, 8.342, 13.317], [-4.501, 9.429, 13.378], [-2.827, 4.105, 13.512], [-1.181, 3.428, 15.479], [1.62, 2.205, 15.354], [-4.48, 4.828, 15.404], [-2.767, 8.757, 15.377], [1.046, 4.896, 15.261], [-0.636, 0.751, 15.546], [-2.036, 5.987, 15.574], [-5.141, 7.573, 15.14], [2.311, 4.136, 17.48], [-6.544, 7.987, 17.382], [-0.422, 5.288, 17.569], [-3.819, 6.803, 17.351], [0.183, 2.566, 17.588], [-4.402, 9.577, 17.29], [-2.881, 4.208, 17.421], [-1.361, 7.882, 17.524], [1.898, 1.892, 19.532], [-3.02, 8.75, 19.364], [-1.516, 3.293, 19.514], [-4.422, 4.54, 19.593], [-0.531, 0.757, 19.315], [-5.188, 7.159, 19.564], [0.9, 4.44, 19.726], [-2.307, 6.122, 19.401]]}}, {"contact_face": "(100)", "contact_strains_percent": [6.6, 1.9], "area_angstrom2": 65.6, "formula": "C64Au31Cu25Si72", "electron_barrier_eV": 1.22, "hole_barrier_eV": 1.69, "interface_energy_J_per_m2": 1.71, "rough_electron_barrier_at_the_opposite_face_eV": 1.3, "k_mesh": [4, 4, 1], "largest_force_eV_per_angstrom": 0.104, "relaxation_settled": true, "thickest_mixed_layer_angstrom": 0.0, "contact_atoms": 56, "contact_atoms_over_3.6_angstrom_from_the_semiconductors": 36, "structure_from_the_learned_potential": {"lattice_angstrom": [[6.153, 0.0, 0.0], [0.0, 10.658, 0.0], [-2.218, 3.041, 35.58]], "species": ["Au", "Au", "Au", "Au", "Au", "Au", "Cu", "Cu", "Cu", "Cu", "Cu", "Cu", "Au", "Au", "Au", "Au", "Au", "Au", "Au", "Si", "Si", "Si", "Si", "Si", "Si", "Si", "Si", "Si", "C", "C", "C", "C", "C", "C", "C", "C", "Si", "Si", "Si", "Si", "Si", "Si", "Si", "Si", "C", "C", "C", "C", "C", "C", "C", "C", "Si", "Si", "Si", "Si", "Si", "Si", "Si", "Si", "C", "C", "C", "C", "C", "C", "C", "C", "Si", "Si", "Si", "Si", "Si", "Si", "Si", "Si", "C", "C", "C", "C", "C", "C", "C", "C", "Si", "Si", "Si", "Si", "Si", "Si", "Si", "Si", "C", "C", "C", "C", "C", "C", "C", "C", "Si", "Si", "Si", "Si", "Si", "Si", "Si", "Si", "C", "C", "C", "C", "C", "C", "C", "C", "Si", "Si", "Si", "Si", "Si", "Si", "Si", "Si", "C", "C", "C", "C", "C", "C", "C", "C", "Si", "Si", "Si", "Si", "Si", "Si", "Si", "Si", "C", "C", "C", "C", "C", "C", "C", "C", "Si", "Si", "Si", "Si", "Si", "Si", "Cu", "Si", "Au", "Au", "Au", "Au", "Au", "Au", "Cu", "Cu", "Cu", "Cu", "Cu", "Cu", "Au", "Au", "Au", "Au", "Au", "Au", "Cu", "Cu", "Cu", "Cu", "Cu", "Cu", "Au", "Au", "Au", "Au", "Au", "Au", "Cu", "Cu", "Cu", "Cu", "Cu", "Cu"], "cartesian_positions_angstrom": [[3.736, 4.459, -15.903], [0.68, 4.478, -15.868], [0.693, 1.065, -15.733], [0.716, 7.823, -15.783], [3.844, 0.882, -15.606], [3.845, 8.021, -15.655], [2.142, 9.77, -14.71], [5.263, 6.064, -14.571], [5.264, 2.881, -14.563], [2.193, 2.849, -14.569], [2.228, 6.078, -14.564], [5.707, 9.744, -14.446], [0.845, 4.468, -12.907], [3.931, 4.489, -12.883], [0.447, 1.491, -12.848], [0.506, 7.399, -12.854], [3.599, 1.787, -12.759], [3.622, 7.204, -12.771], [3.827, 9.83, -12.688], [1.174, 9.777, -12.632], [1.49, 4.451, -10.477], [4.572, 4.448, -10.453], [0.045, 7.144, -10.438], [0.043, 1.75, -10.428], [3.118, 7.121, -10.392], [3.115, 1.78, -10.377], [4.576, 9.775, -10.357], [1.517, 9.777, -10.307], [6.119, 3.544, -9.82], [1.565, 6.225, -9.805], [3.037, 3.568, -9.795], [4.658, 6.224, -9.798], [4.649, 0.891, -9.746], [1.576, 0.898, -9.734], [6.12, 8.892, -9.731], [3.052, 8.875, -9.711], [6.144, 3.553, -7.905], [1.545, 6.217, -7.894], [3.066, 3.562, -7.891], [4.63, 6.217, -7.889], [4.626, 0.892, -7.856], [1.549, 0.895, -7.849], [6.142, 8.88, -7.847], [3.071, 8.877, -7.834], [0.009, 5.326, -7.271], [3.084, 5.336, -7.27], [4.607, 2.674, -7.263], [1.53, 2.675, -7.259], [1.529, 7.986, -7.243], [4.611, 7.985, -7.239], [0.008, 0.003, -7.236], [3.086, 0.003, -7.235], [6.157, 5.327, -5.363], [1.536, 7.99, -5.347], [0.003, 0.002, -5.343], [1.536, 2.671, -5.358], [3.08, 5.33, -5.362], [4.615, 7.989, -5.345], [3.08, 10.66, -5.342], [4.614, 2.67, -5.359], [4.618, 6.213, -4.724], [6.153, 8.881, -4.718], [4.617, 0.893, -4.72], [6.152, 3.554, -4.725], [1.54, 6.214, -4.725], [3.076, 8.88, -4.719], [1.54, 0.893, -4.72], [3.076, 3.555, -4.726], [4.615, 6.217, -2.831], [6.153, 8.882, -2.831], [4.615, 0.888, -2.831], [6.153, 3.553, -2.831], [1.538, 6.217, -2.831], [3.077, 8.882, -2.831], [1.538, 0.888, -2.831], [3.077, 3.553, -2.831], [3.077, 7.105, -2.204], [4.615, 9.77, -2.204], [3.077, 1.776, -2.204], [4.615, 4.441, -2.204], [6.153, 7.105, -2.204], [1.538, 9.77, -2.204], [6.153, 1.776, -2.204], [1.538, 4.441, -2.204], [3.077, 7.105, -0.317], [4.615, 9.77, -0.317], [3.077, 1.776, -0.317], [4.615, 4.441, -0.317], [6.153, 7.105, -0.317], [1.538, 9.77, -0.317], [6.153, 1.776, -0.317], [1.538, 4.441, -0.317], [6.153, 5.329, 0.307], [1.538, 7.993, 0.307], [0.0, 0.0, 0.307], [1.538, 2.664, 0.307], [3.077, 5.329, 0.307], [4.615, 7.993, 0.307], [3.077, 10.658, 0.307], [4.615, 2.664, 0.307], [6.153, 5.329, 2.2], [1.538, 7.993, 2.2], [0.0, 0.0, 2.2], [1.538, 2.664, 2.2], [3.077, 5.329, 2.2], [4.615, 7.993, 2.2], [3.077, 10.658, 2.2], [4.615, 2.664, 2.2], [3.077, 7.105, 2.831], [4.615, 9.77, 2.831], [3.077, 1.776, 2.831], [4.615, 4.441, 2.831], [6.153, 7.105, 2.831], [1.538, 9.77, 2.831], [6.153, 1.776, 2.831], [1.538, 4.441, 2.831], [3.075, 7.092, 4.716], [4.613, 9.774, 4.699], [3.078, 1.778, 4.723], [4.621, 4.439, 4.731], [6.15, 7.086, 4.721], [1.541, 9.773, 4.699], [6.154, 1.782, 4.731], [1.533, 4.438, 4.73], [4.602, 6.209, 5.368], [6.153, 8.884, 5.294], [4.613, 0.886, 5.361], [6.153, 3.548, 5.384], [1.545, 6.21, 5.362], [3.078, 8.883, 5.307], [1.544, 0.884, 5.356], [3.078, 3.553, 5.364], [0.001, 8.882, 7.143], [3.079, 8.873, 7.169], [3.077, 3.553, 7.253], [1.549, 0.877, 7.247], [4.611, 0.881, 7.255], [1.505, 6.192, 7.275], [4.632, 6.19, 7.286], [0.0, 3.587, 7.313], [1.534, 8.002, 7.771], [4.622, 8.0, 7.78], [0.006, -0.006, 7.84], [1.533, 2.648, 7.878], [6.147, 5.342, 7.891], [4.623, 2.655, 7.892], [3.081, 10.626, 7.885], [3.062, 5.321, 7.952], [1.387, 8.314, 9.604], [4.807, 8.32, 9.616], [1.932, 2.63, 9.712], [0.014, 10.334, 9.691], [4.254, 2.616, 9.742], [3.086, 10.121, 9.734], [6.096, 5.858, 9.808], [2.976, 5.126, 9.883], [1.554, 0.735, 11.308], [4.624, 0.702, 11.328], [1.824, 6.887, 11.394], [4.707, 4.25, 11.462], [1.392, 4.031, 11.58], [4.702, 7.21, 11.657], [3.215, 9.303, 12.753], [6.094, 9.324, 12.809], [0.007, 2.221, 12.922], [3.104, 2.261, 12.939], [0.085, 5.709, 13.176], [3.132, 5.63, 13.229], [1.6, 7.657, 14.117], [1.584, 0.338, 14.116], [4.633, 0.422, 14.171], [4.679, 3.881, 14.339], [1.562, 3.881, 14.389], [4.66, 7.55, 14.318], [3.11, 5.699, 15.747], [3.115, 2.128, 15.668], [3.108, 9.332, 15.606], [0.047, 5.704, 15.735], [0.046, 2.098, 15.668], [0.052, 9.345, 15.597], [4.657, 7.541, 17.008], [4.655, 3.889, 17.089], [4.644, 0.384, 16.999], [1.566, 7.529, 16.913], [1.591, 3.866, 17.142], [1.598, 0.422, 17.013], [3.067, 5.729, 18.364], [3.156, 2.135, 18.508], [3.05, 9.287, 18.344], [0.064, 5.697, 18.369], [0.026, 2.116, 18.408], [0.092, 9.32, 18.341]]}, "structure_relaxed_in_r2scan": {"lattice_angstrom": [[6.153, 0.0, 0.0], [0.0, 10.658, 0.0], [-2.176, 3.066, 35.611]], "species": ["Au", "Au", "Au", "Au", "Au", "Au", "Cu", "Cu", "Cu", "Cu", "Cu", "Cu", "Au", "Au", "Au", "Au", "Au", "Au", "Au", "Si", "Si", "Si", "Si", "Si", "Si", "Si", "Si", "Si", "C", "C", "C", "C", "C", "C", "C", "C", "Si", "Si", "Si", "Si", "Si", "Si", "Si", "Si", "C", "C", "C", "C", "C", "C", "C", "C", "Si", "Si", "Si", "Si", "Si", "Si", "Si", "Si", "C", "C", "C", "C", "C", "C", "C", "C", "Si", "Si", "Si", "Si", "Si", "Si", "Si", "Si", "C", "C", "C", "C", "C", "C", "C", "C", "Si", "Si", "Si", "Si", "Si", "Si", "Si", "Si", "C", "C", "C", "C", "C", "C", "C", "C", "Si", "Si", "Si", "Si", "Si", "Si", "Si", "Si", "C", "C", "C", "C", "C", "C", "C", "C", "Si", "Si", "Si", "Si", "Si", "Si", "Si", "Si", "C", "C", "C", "C", "C", "C", "C", "C", "Si", "Si", "Si", "Si", "Si", "Si", "Si", "Si", "C", "C", "C", "C", "C", "C", "C", "C", "Si", "Si", "Si", "Si", "Si", "Si", "Cu", "Si", "Au", "Au", "Au", "Au", "Au", "Au", "Cu", "Cu", "Cu", "Cu", "Cu", "Cu", "Au", "Au", "Au", "Au", "Au", "Au", "Cu", "Cu", "Cu", "Cu", "Cu", "Cu", "Au", "Au", "Au", "Au", "Au", "Au", "Cu", "Cu", "Cu", "Cu", "Cu", "Cu"], "cartesian_positions_angstrom": [[3.712, 4.437, -15.9], [0.654, 4.434, -15.864], [0.648, 1.018, -15.702], [0.653, 7.799, -15.792], [3.804, 0.819, -15.59], [3.821, 7.995, -15.672], [2.105, 9.699, -14.683], [5.244, 6.05, -14.554], [5.216, 2.83, -14.572], [2.174, 2.803, -14.566], [2.2, 6.077, -14.581], [5.683, 9.699, -14.376], [0.928, 4.473, -12.858], [4.018, 4.478, -12.839], [0.453, 1.567, -12.795], [0.466, 7.409, -12.83], [3.579, 1.787, -12.73], [3.571, 7.194, -12.772], [3.786, 9.825, -12.66], [1.152, 9.83, -12.607], [1.494, 4.446, -10.47], [4.576, 4.445, -10.455], [0.049, 7.142, -10.441], [0.048, 1.754, -10.401], [3.119, 7.121, -10.408], [3.119, 1.776, -10.373], [4.585, 9.779, -10.368], [1.526, 9.779, -10.305], [6.12, 3.544, -9.807], [1.571, 6.221, -9.807], [3.039, 3.563, -9.791], [4.661, 6.223, -9.804], [4.657, 0.892, -9.74], [1.582, 0.898, -9.723], [6.127, 8.891, -9.738], [3.062, 8.876, -9.716], [6.14, 3.551, -7.9], [1.553, 6.217, -7.9], [3.062, 3.559, -7.891], [4.637, 6.217, -7.897], [4.634, 0.89, -7.855], [1.557, 0.895, -7.846], [6.141, 8.883, -7.855], [3.072, 8.878, -7.841], [0.014, 5.326, -7.267], [3.09, 5.334, -7.266], [4.605, 2.67, -7.254], [1.53, 2.673, -7.249], [1.53, 7.986, -7.242], [4.613, 7.984, -7.237], [0.014, 0.001, -7.23], [3.092, -0.0, -7.228], [6.159, 5.328, -5.364], [1.536, 7.989, -5.35], [0.006, 0.0, -5.342], [1.536, 2.671, -5.355], [3.082, 5.33, -5.363], [4.616, 7.988, -5.347], [3.083, 10.658, -5.342], [4.613, 2.669, -5.357], [4.619, 6.214, -4.722], [6.153, 8.881, -4.715], [4.619, 0.892, -4.716], [6.152, 3.555, -4.722], [1.542, 6.215, -4.722], [3.077, 8.879, -4.717], [1.543, 0.893, -4.717], [3.076, 3.556, -4.722], [4.615, 6.217, -2.831], [6.153, 8.882, -2.831], [4.615, 0.888, -2.831], [6.153, 3.553, -2.831], [1.538, 6.217, -2.831], [3.077, 8.882, -2.831], [1.538, 0.888, -2.831], [3.077, 3.553, -2.831], [3.077, 7.105, -2.204], [4.615, 9.77, -2.204], [3.077, 1.776, -2.204], [4.615, 4.441, -2.204], [6.153, 7.105, -2.204], [1.538, 9.77, -2.204], [6.153, 1.776, -2.204], [1.538, 4.441, -2.204], [3.077, 7.105, -0.317], [4.615, 9.77, -0.317], [3.077, 1.776, -0.317], [4.615, 4.441, -0.317], [6.153, 7.105, -0.317], [1.538, 9.77, -0.317], [6.153, 1.776, -0.317], [1.538, 4.441, -0.317], [6.153, 5.329, 0.307], [1.538, 7.993, 0.307], [0.0, 0.0, 0.307], [1.538, 2.664, 0.307], [3.077, 5.329, 0.307], [4.615, 7.993, 0.307], [3.077, 10.658, 0.307], [4.615, 2.664, 0.307], [6.153, 5.329, 2.2], [1.538, 7.993, 2.2], [0.0, 0.0, 2.2], [1.538, 2.664, 2.2], [3.077, 5.329, 2.2], [4.615, 7.993, 2.2], [3.077, 10.658, 2.2], [4.615, 2.664, 2.2], [3.077, 7.105, 2.831], [4.615, 9.77, 2.831], [3.077, 1.776, 2.831], [4.615, 4.441, 2.831], [6.153, 7.105, 2.831], [1.538, 9.77, 2.831], [6.153, 1.776, 2.831], [1.538, 4.441, 2.831], [3.075, 7.091, 4.715], [4.612, 9.777, 4.7], [3.077, 1.777, 4.725], [4.62, 4.438, 4.73], [6.15, 7.086, 4.721], [1.54, 9.775, 4.699], [6.154, 1.784, 4.734], [1.531, 4.437, 4.729], [4.6, 6.206, 5.362], [6.152, 8.884, 5.294], [4.614, 0.885, 5.364], [6.153, 3.548, 5.385], [1.545, 6.207, 5.355], [3.077, 8.883, 5.305], [1.541, 0.882, 5.359], [3.076, 3.552, 5.357], [0.0, 8.877, 7.141], [3.077, 8.876, 7.163], [3.075, 3.549, 7.243], [1.545, 0.882, 7.251], [4.613, 0.886, 7.259], [1.508, 6.184, 7.263], [4.629, 6.18, 7.277], [-0.001, 3.585, 7.316], [1.537, 7.99, 7.766], [4.615, 7.988, 7.772], [0.005, -0.014, 7.852], [1.534, 2.646, 7.878], [6.149, 5.344, 7.886], [4.618, 2.654, 7.893], [3.079, 10.629, 7.88], [3.06, 5.315, 7.942], [1.396, 8.256, 9.594], [4.784, 8.268, 9.598], [1.926, 2.62, 9.715], [0.016, 10.325, 9.703], [4.258, 2.622, 9.747], [3.084, 10.162, 9.725], [6.112, 5.906, 9.809], [2.954, 5.089, 9.856], [1.552, 0.723, 11.314], [4.616, 0.707, 11.309], [1.86, 6.886, 11.413], [4.679, 4.272, 11.463], [1.368, 4.036, 11.565], [4.744, 7.225, 11.671], [3.198, 9.313, 12.71], [6.124, 9.362, 12.772], [-0.01, 2.232, 12.92], [3.118, 2.269, 12.95], [0.095, 5.727, 13.209], [3.151, 5.676, 13.262], [1.601, 7.698, 14.132], [1.6, 0.37, 14.142], [4.634, 0.403, 14.174], [4.683, 3.906, 14.347], [1.569, 3.897, 14.378], [4.674, 7.615, 14.33], [3.128, 5.688, 15.776], [3.13, 2.138, 15.653], [3.106, 9.34, 15.651], [0.034, 5.699, 15.76], [0.038, 2.097, 15.649], [0.064, 9.37, 15.636], [4.662, 7.519, 17.036], [4.661, 3.88, 17.126], [4.642, 0.399, 17.02], [1.562, 7.508, 16.932], [1.581, 3.839, 17.154], [1.608, 0.456, 17.035], [3.051, 5.714, 18.401], [3.173, 2.147, 18.557], [3.044, 9.271, 18.365], [0.087, 5.682, 18.418], [0.019, 2.112, 18.456], [0.107, 9.321, 18.36]]}}], "notes_on_the_results": {"notes": ["the search could add or remove atoms at the chemical potentials given, as if from a reservoir, and the interface energy includes what that gained; had the two crystals been their only source, with pure elements left over, the same cells would give 2.05 J/m², or less if those elements reacted in turn"]}, "run_times": ["structure search with the learned potential PET-MAD, 3 runs (173 to 192 atoms): 715 to 1,893 s each on 16 vCPUs (AMD EPYC).", "r²SCAN relaxation in our DFT code, 3 runs (173 to 192 atoms): 155 to 488 s each on 16 vCPUs (AMD EPYC).", "r²SCAN single point in our DFT code (173 atoms): 678 s on 16 vCPUs (AMD EPYC).", "r²SCAN single point in our DFT code, 2 runs (173 to 192 atoms): 365 to 399 s each on 16 vCPUs (AMD EPYC)."]}